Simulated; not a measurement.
{"series": "B in the voids of amorphous Ti–Si–N with 43 to 50% N", "what_changes": "the share of Si", "about": "These values are gathered from the members' own records, and the series may have further members that aren't given here. A pair of members is compared in the methods that have both. The methods disagree on it if two put it in opposite orders, each by more than any stated margin, and it's otherwise too close to tell if one is within that margin. Signs are counted likewise. A percentage is null where the mean size is within the margin. Agreement between methods doesn't show that they're right.", "quantities": [{"quantity": "the mean solution energy of an extra atom that was put into a void, against its element, in eV", "methods_and_checks": ["Plane-wave PAW DFT, on paths that a learned potential proposed, in cells of 100 to 120 atoms that learned potentials quenched. The other methods are single points on them, and PBEsol's and RPBE's are scaled to their own volumes. This missed its check. It rests on three loose measurements of Cu's activation energy, with a mark of 25% on average. The last probably includes the energy of solution, and our mean top over the element is 58% under it. We found no value that we could use for amorphous Ta–N, Ta–Si–N, Ti–Si–N, W–N or a carbide. In 32 scored cases in metallic glasses the same barrier was on average 53% off, and too low in all. So these single hops' barriers and rates shouldn't be taken for those of long-range diffusion. No solution energy was checked. Sites differ, so in nitrides and carbides a case's mean solution energy has a standard error of about 0.24 eV (34% of its typical size), and its mean barrier one of 0.23 eV (18%). In other hosts those are 0.16 eV (26%) and 0.18 eV (16%)."], "members": [{"member": "amorphous TiN", "note": "Its record has doubts on 1 of 4 places.", "r²SCAN": 0.66, "PBEsol": 0.38, "RPBE": 0.65}, {"member": "amorphous Ti₄₂Si₈N₅₀", "note": "In 1 of 6 places it took a host atom's site. Its record has doubts on 1 of 6 places.", "r²SCAN": 0.23, "PBEsol": -0.01, "RPBE": 0.27}, {"member": "amorphous Ti₃₅Si₂₂N₄₃"}]}, {"quantity": "the mean barrier of the lowest single hop that was found from where it came to rest, in eV", "methods_and_checks": ["Plane-wave PAW DFT, on paths that a learned potential proposed, in cells of 100 to 120 atoms that learned potentials quenched. The other methods are single points on them, and PBEsol's and RPBE's are scaled to their own volumes. This missed its check. It rests on three loose measurements of Cu's activation energy, with a mark of 25% on average. The last probably includes the energy of solution, and our mean top over the element is 58% under it. We found no value that we could use for amorphous Ta–N, Ta–Si–N, Ti–Si–N, W–N or a carbide. In 32 scored cases in metallic glasses the same barrier was on average 53% off, and too low in all. So these single hops' barriers and rates shouldn't be taken for those of long-range diffusion. No solution energy was checked. Sites differ, so in nitrides and carbides a case's mean solution energy has a standard error of about 0.24 eV (34% of its typical size), and its mean barrier one of 0.23 eV (18%). In other hosts those are 0.16 eV (26%) and 0.18 eV (16%)."], "members": [{"member": "amorphous TiN", "note": "Its record has doubts on 1 of 4 places.", "r²SCAN": 1.02, "PBEsol": 1.0, "RPBE": 0.92}, {"member": "amorphous Ti₄₂Si₈N₅₀", "note": "In 1 of 6 places it took a host atom's site. Its record has doubts on 1 of 6 places.", "r²SCAN": 1.33, "PBEsol": 1.31, "RPBE": 1.23}, {"member": "amorphous Ti₃₅Si₂₂N₄₃"}]}, {"quantity": "the mean energy at that hop's top, against the guest's element, in eV", "methods_and_checks": ["Plane-wave PAW DFT, on paths that a learned potential proposed, in cells of 100 to 120 atoms that learned potentials quenched. The other methods are single points on them, and PBEsol's and RPBE's are scaled to their own volumes. This missed its check. It rests on three loose measurements of Cu's activation energy, with a mark of 25% on average. The last probably includes the energy of solution, and our mean top over the element is 58% under it. We found no value that we could use for amorphous Ta–N, Ta–Si–N, Ti–Si–N, W–N or a carbide. In 32 scored cases in metallic glasses the same barrier was on average 53% off, and too low in all. So these single hops' barriers and rates shouldn't be taken for those of long-range diffusion. No solution energy was checked. Sites differ, so in nitrides and carbides a case's mean solution energy has a standard error of about 0.24 eV (34% of its typical size), and its mean barrier one of 0.23 eV (18%). In other hosts those are 0.16 eV (26%) and 0.18 eV (16%)."], "members": [{"member": "amorphous TiN", "note": "Its record has doubts on 1 of 4 places.", "r²SCAN": 1.68, "PBEsol": 1.38, "RPBE": 1.57}, {"member": "amorphous Ti₄₂Si₈N₅₀", "note": "In 1 of 6 places it took a host atom's site. Its record has doubts on 1 of 6 places.", "r²SCAN": 1.57, "PBEsol": 1.31, "RPBE": 1.51}, {"member": "amorphous Ti₃₅Si₂₂N₄₃"}]}]}